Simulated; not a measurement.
{"formula": "KTlOsF6", "space_group": "C2", "property": "magnetic ordering temperature, exchange couplings and magnons", "method": {"name": "r²SCAN fit to collinear orders' energies, with a classical Monte Carlo", "program": "The DFT code and UppASD 6.0.2", "known_error": "On insulators in our tests, it came within a quarter of the measured ordering temperature for 8 of 17, and was mostly too high."}, "notes": ["These values belong to the calculated collinear order, which may well not be the real one, and another order would have others.", "The couplings are from the energies of collinear orders, with the relaxed crystal held. 20 runs were made, in cells of up to 36 atoms. The k-meshes have 24 to 75 points.", "The Curie–Weiss temperature is much rougher than an ordering temperature, and can have the wrong sign where couplings compete.", "A coupling's neighbours are the number of such pairs that an atom of its first site has, on average.", "With the same couplings, quantum spins S would have mean-field and Curie–Weiss temperatures (S + 1)/S times as large as these classical ones.", "The values leave out spin–orbit coupling.", "The remaining notes are on the crystal's structure and ground state.", "The magnetic orders were compared without spin–orbit coupling, which is strong on Os, and can change which is lowest.", "r²SCAN can choose the wrong magnetic order, or give one to a crystal that really has none."], "caution": "Some of these results are doubtful; see the notes after them.", "values": {"curie_temperature_K": 0.29, "mean_field_temperature_K": 0.49, "curie_weiss_temperature_K": 0.49, "model_keeps_the_order": true, "magnon_bandwidth_meV": 0.41, "mean_spins_with_what_they_induce_μB": {"Os": 2.0}, "chief_couplings": [{"pair": "Os–Os", "distance_Å": 5.19, "neighbours": 2, "J_meV": -0.03}, {"pair": "Os–Os", "distance_Å": 6.25, "neighbours": 4, "J_meV": 0.03}, {"pair": "Os–Os", "distance_Å": 8.05, "neighbours": 4, "J_meV": 0.01}, {"pair": "Os–Os", "distance_Å": 8.09, "neighbours": 2, "J_meV": 0.0}, {"pair": "Os–Os", "distance_Å": 8.19, "neighbours": 4, "J_meV": 0.01}, {"pair": "Os–Os", "distance_Å": 8.37, "neighbours": 2, "J_meV": -0.01}]}, "structure": {"cell": {"a": 6.391, "b": 10.738, "c": 5.186, "beta": 91.96}, "sites": [["K", "2a", 0, 0, 0], ["Tl", "2b", 0, 0.3402, 0.5], ["Os", "2a", 0, 0.6626, 0], ["F", "4c", 0.138, 0.5297, 0.2088], ["F", "4c", 0.1378, 0.795, 0.2083], ["F", "4c", 0.2353, 0.6614, 0.7818]], "relaxed_in": "r²SCAN", "starting_structure": "a calculated one from the Alexandria database"}, "ground_state": {"method": "r²SCAN", "program": "dft", "energy_above_hull_meV_per_atom": 63, "magnetic_order": "ferromagnetic", "kind_of_order_is_decided_in_this_method": false}, "notes_on_the_results": {"notes": ["They are fitted to E = −Σ J e·e over pairs of unit vectors, so a positive J favours parallel spins. There are 7 couplings, out to 8.4 Å, which take in those of longer bonds. Of the couplings, 1 is too small to tell from none, and taken as none. The fit misses the energies by 0.00 meV per spin, where those energies span 0.21 meV per spin.", "All of one atom's couplings add up to: Os +0.13 meV.", "Cooled in UppASD, the model ends in a spiral with a period of about 48 Å, under 0.01 meV per spin below this order. That gain is only 0.3% of the cooled state's energy. In that state the Os–Os pairs at 8.19 Å that are parallel in this order have a mean cosine of +0.69, and the Os–Os pairs at 8.37 Å that are parallel in this order have a mean cosine of +0.51. That is so near to this order that it counts as the same.", "Couplings that oppose this order cancel 38% of those that favour it. The Monte Carlo's figure is sensitive to errors in that share.", "The magnons are from linear spin-wave theory without anisotropy, and some spins twist almost freely, at least in one direction, so no stiffness is given for the long waves.", "The remaining notes are on the crystal's structure and ground state.", "The crystal's relaxation began in space group P312 with 9 atoms in the primitive cell, and didn't keep that symmetry.", "The magnetic order is undecided, since the lowest states are too close to rank with confidence.", "Without a U, the gap in r²SCAN of a compound with moments on an open d shell can be several times too narrow."]}, "run_times": {"this_property": ["r²SCAN single point, 20 runs (spin-polarised): from 24 s (18 atoms, 75 k-points) to 1.8 min (36 atoms, 36 k-points) on 16 vCPUs, summing to 16 min.", "UppASD, classical Heisenberg Monte Carlo temperature scan with the model's ground state and spin waves (1 spin and 9 couplings per cell, supercells of some thousands of spins): 46 s on 16 vCPUs (Intel Xeon).", "Together these used 4.5 vCPU-hours."]}}